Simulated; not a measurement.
{"formula": "Pb2CdUO6", "space_group": "P2_1/c", "property": "dielectric response", "method": {"name": "r²SCAN perturbation theory, at 0 K", "program": "dft", "known_error": "In our tests of r²SCAN on salts of Pb or Bi, without spin–orbit coupling, the static permittivity was typically 17% from the measured one and up to 68% (12 crystals), and no electronic permittivity under 10 was compared with a measurement, but no tested crystal had Pa or a heavier actinide."}, "notes": ["The indices and the reflectance, at normal incidence, hold well below the gap and above the vibrations, and the polarisability is by Clausius and Mossotti's relation. A single permittivity is a mean over directions, and the single index and the reflectance follow from the mean electronic permittivity. The principal indices are listed lowest first, and the birefringence is their spread.", "Tensors have x along a and y in the plane of a and b, and a Born tensor is that of the atom at its site's listed position, with a row for each direction of the field. An element's sites are numbered in the structure's order.", "The listed frequencies are harmonic, at Γ and transverse, with each degenerate set given once. Stability away from Γ wasn't calculated.", "The remaining notes are on the crystal's structure and ground state.", "Where empty 5f levels set the gap, that in r²SCAN can be far narrower than a hybrid functional's, and we haven't tested it against measurement.", "With spin–orbit coupling a gap in r²SCAN is usually too narrow, so it needn't be nearer the real one than the gap without."], "values": {"static_permittivity": 40.0, "electronic_permittivity": 5.64, "ionic_permittivity": 34.3, "refractive_index": 2.37, "principal_refractive_indices": [2.344, 2.348, 2.432], "birefringence": 0.088, "reflectance_below_the_gap": 0.166, "electronic_polarisability_Å3_per_formula_unit": 22.3, "static_permittivity_tensor": [[35.3, 0, 10.0], [0, 30.8, 0], [10.0, 0, 53.8]], "electronic_permittivity_tensor": [[5.92, 0, 0], [0, 5.5, 0], [0, 0, 5.51]], "born_charges_e": [{"site": "Pb", "mean": 3.38, "tensor": [[3.63, 0.42, 0.15], [0.25, 3.14, 0.05], [-0.07, 0.22, 3.35]]}, {"site": "Cd", "mean": 2.93, "tensor": [[2.75, 0.25, -0.07], [-0.16, 3.15, 0.23], [0.3, 0.15, 2.89]]}, {"site": "U", "mean": 5.62, "tensor": [[6.3, 0.43, -0.25], [0.89, 5.44, -0.38], [0.03, -0.01, 5.11]]}, {"site": "O1", "mean": -2.59, "tensor": [[-3.46, 0.77, -0.32], [0.49, -2.06, -0.03], [-0.04, -0.01, -2.27]]}, {"site": "O2", "mean": -2.46, "tensor": [[-2.28, -0.9, -0.39], [-0.9, -3.3, -0.52], [-0.34, -0.61, -1.82]]}, {"site": "O3", "mean": -2.59, "tensor": [[-2.42, 0.31, 0.7], [0.51, -2.09, 0.49], [0.28, 0.58, -3.26]]}], "infrared_active_frequencies_cm-1": [48, 52, 56, 62, 76, 77, 80, 90, 100, 123, 133, 134, 140, 152, 165, 191, 202, 220, 233, 233, 239, 258, 271, 276, 287, 344, 345, 468, 481, 489, 493, 537, 553], "permittivity_that_each_adds": [1.33, 0.02, 6.1, 7.98, 0.85, 0.02, 3.57, 1.35, 0.44, 2.59, 0.03, 0.93, 0.84, 1.76, 0.12, 0.23, 0.01, 0.73, 0.06, 0.44, 1.28, 0.01, 0.02, 0.47, 1.01, 0.15, 0.01, 0.61, 0.22, 0.44, 0.01, 0.23, 0.43], "other_optical_frequencies_cm-1": [44, 51, 53, 69, 72, 92, 145, 157, 159, 197, 214, 222, 245, 252, 281, 282, 318, 341, 351, 365, 401, 525, 684, 695], "highest_polar_longitudinal_frequency_cm-1": 645}, "structure": {"cell": {"a": 5.884, "b": 6.1, "c": 10.408, "beta": 124.46}, "sites": [["Pb", "4e", 0.2453, 0.0462, 0.7341], ["Cd", "2a", 0, 0, 0], ["U", "2d", 0.5, 0, 0.5], ["O", "4e", 0.1672, 0.1742, 0.4751], ["O", "4e", 0.2774, 0.7255, 0.4518], ["O", "4e", 0.3497, 0.0415, 0.2577]], "relaxed_in": "r²SCAN", "starting_structure": "a calculated one from the Materials Project"}, "ground_state": {"method": "r²SCAN", "program": "dft", "energy_above_hull_meV_per_atom": 20, "magnetic_order": "none"}, "notes_on_the_results": {"notes": ["Of the 34.3 that the ions add to the mean permittivity, 7.98 comes from the vibration at 62 cm⁻¹ (kinetic energy 67% Pb and 17% O), 6.10 from that at 56 cm⁻¹ (64% Pb, 20% U and 12% O) and 3.57 from that at 80 cm⁻¹ (52% Pb, 28% U and 13% O). The lowest vibration that adds 0.1 or more is at 48 cm⁻¹ (92% Pb), and adds 1.33. The polar vibrations' mean frequency, weighted by what each adds and taken over inverse squares, is 76 cm⁻¹.", "The lowest optical vibration's kinetic energy is 94% Pb, and the highest one's 100% O.", "The structure's symmetry forbids piezoelectricity."]}, "run_times": {"this_property": ["r²SCAN DFPT Γ-point phonons, permittivity and Born charges with their ground state (20 atoms, 60 k-points, 144-point k-mesh for the field's response in a reduced basis): 36 min on 16 vCPUs (Intel Xeon)."]}}